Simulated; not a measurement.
{"formula": "C14H10Br2Cu2N4", "space_group": "C2/c", "property": "point defect", "of": {"defect": "C vacancy", "site": ["C", "8f", 0.0017, 0.0735, 0.8263]}, "method": {"name": "HSE06 supercell at one k-point, with the atoms held where r²SCAN+rVV10 left them after a search in PBEsol, and corrected for its size, with a higher spin's energy counted from its closed shell's by a second code", "program": "VASP 6.6.1, with our DFT code for the band gap and the permittivities, our DFT code for the energy of a higher spin against its closed shell, and pydefect 0.10.1 for the correction", "known_error": "This sort of defect wasn't checked systematically, but donors' levels deeper than 0.1 eV were 0.3 eV from measured ones on average, and anion vacancies' 0.5 eV. None of those checks against measurement had a state whose energy was counted from its closed shell's by a second code, as one is here."}, "notes": ["VASP then ran HSE06 on one of the defect's structures and on the perfect cell, with the atoms held. Those are the states that were stable in r²SCAN or might become so, and the hybrid hasn't tested any other charge. The valence-band top is the perfect cell's highest level, moved by r²SCAN's step from its k-point to the true top, and the gap of 1.7 eV is HSE06's by our DFT code.", "The remaining notes are on the crystal's structure and ground state.", "r²SCAN binds monovalent Cu in halides too weakly against divalent Cu and the metal, by 0.3 to 0.5 eV for each Cu atom in our tests against measurement. So it makes the real CuCl, CuBr and CuI unstable, and halides with less Cu too stable.", "r²SCAN+rVV10 puts Cu's and Ag's filled d levels too high, so such a compound's gap is typically 0.6 to 1.1 eV too narrow, and can close."], "caution": "Some of these results are doubtful; see the notes after them.", "values": {"host_band_gap_eV": 1.71, "stable_charges": [0], "further_charges_may_be_stable": true, "transition_levels": []}, "structure": {"cell": {"a": 10.616, "b": 16.894, "c": 9.164, "beta": 112.8}, "sites": [["Cu", "8f", 0.02, 0.1578, 0.1233], ["C", "8f", 0.0017, 0.0735, 0.8263], ["C", "8f", 0.0206, 0.2098, 0.8331], ["C", "8f", 0.0727, 0.2777, 0.9394], ["C", "8f", 0.1266, 0.3252, 0.1937], ["C", "8f", 0.1272, 0.3452, 0.8986], ["C", "8f", 0.1727, 0.3963, 0.1576], ["C", "8f", 0.1733, 0.4062, 0.0072], ["N", "8f", 0.0194, 0.1408, 0.9076], ["N", "8f", 0.0735, 0.268, 0.0862], ["H", "8f", -0.0045, 0.0185, 0.884], ["H", "8f", 0.1308, 0.3131, 0.3117], ["H", "8f", 0.1349, 0.3496, 0.7846], ["H", "8f", 0.2095, 0.4423, 0.2465], ["H", "8f", 0.2132, 0.4601, 0.9774], ["Br", "8f", 0.1952, 0.1108, 0.3757]], "relaxed_in": "r²SCAN+rVV10", "starting_structure": "a measured one from the Crystallography Open Database"}, "ground_state": {"method": "r²SCAN+rVV10", "program": "our DFT code", "energy_above_hull_meV_per_atom": 246, "magnetic_order": "none"}, "notes_on_the_results": {"notes": ["Charges from +2 to −2 were calculated, in a supercell of 128 atoms whose images lie 10.6 Å apart. There, at one mean-value k-point, away from Γ, VASP relaxed ten defect structures with PBEsol, and then, with r²SCAN+rVV10, the best at each charge that the defect held. A relaxation stops, often at its first step in the second functional, once it is predicted to gain under 4 meV more in the first or 8 meV in the second, and that gain is counted. One that runs out of steps may have up to 50 meV left. The size correction (after Kumagai and Oba) uses a static permittivity of 3.6 to 6.6 by axis. Of the two sites on which it settled, it is on the one that is lowest at a charge of 0, by 0.77 eV in PBEsol. Its other charges were started only there, and on another site its levels may differ. Of the seven sites that C has, only three were calculated.", "The defect seems to be neutral at every Fermi level, with no level found in the gap. No positive state was found to be stable in the gap. No negative state was found to be stable in the gap.", "Counting from the valence-band top, the study from r²SCAN+rVV10's energies, in the same gap, has no level in the gap.", "At a charge of 0, with two unpaired electrons and 59% of the atoms' spin on one N and two Cu, one H atom nearby moves 1.3 Å, into the empty site, and then has 1 C at 1.09 Å.", "Where a closed shell's last filled and first empty orbitals lay close in energy and were at least partly localised, our DFT code relaxed it in r²SCAN+rVV10 both without spin and as a triplet. For the charge of 0, where they lay 0.16 eV apart, the triplet was then relaxed in VASP too, and there it lies 0.90 eV lower than the closed shell once the spread carriers have moved with the band edges (0.19 eV lower before), and so takes its place. Our DFT code then ran HSE06 on both spins, each held at its own structure in r²SCAN+rVV10. The higher spin's energy is VASP's for the closed shell plus our DFT code's difference, and its atoms' spins are our DFT code's, by Hirshfeld's partition. In HSE06 the triplet at 0 is 0.51 eV lower than the closed shell, and takes its place. No state with opposed spins and no net moment was sought.", "It didn't settle on every site, so a lower one may have been missed.", "Each charge's spin was chosen at a k-point that splits degenerate levels, and in PBEsol unless another came close there or a triplet was run as above, so a higher one may be the true one. Only the nearest neighbours are listed, so longer bonds may be left out.", "The study in r²SCAN has these doubts, which the hybrid hasn't tested. A separate search, for the crystal's doping limits, found this defect lower, with a formation energy at the valence-band top of 3.91 eV at a charge of −2, though perhaps on another site. So a stable charge or a level may be missing or wrong here."]}, "run_times": {"this_property": ["Our DFT code, r²SCAN single point, 2 runs (64 atoms): 14 s (18 k-points) and 19 s (60 k-points) on 16 vCPUs (AMD EPYC).", "Our DFT code, r²SCAN single point with band energies, 3 runs (64 atoms): from 16 s (36 k-points, bands at 6 k-points) to 35 s (36 k-points, bands at 72 k-points) on 16 vCPUs, summing to 73 s.", "Our DFT code, HSE06 single point with band energies (64 atoms, 18 k-points, bands at 1 k-point): 6.3 min on 32 vCPUs (Intel Xeon).", "Our DFT code, r²SCAN DFPT Γ-point phonons, permittivity and Born charges with their ground state (64 atoms, 60 k-points, further k-points of its own for the field's response): 34 min on 16 vCPUs (Intel Xeon).", "pydefect, finite-size charge corrections, 7 runs: 2 to 4 s each on 4 vCPUs (AMD EPYC), summing to 20 s.", "Our DFT code, r²SCAN+rVV10 relaxation of a supercell's atoms, to compare its spins, 2 runs (127 atoms, 1 k-point): 5.1 min (3 steps) and 7.0 min (spin-polarised, 5 steps) on 4 vCPUs (Intel Xeon).", "Our DFT code, HSE06 single point of a supercell, to compare its spins, 2 runs (127 atoms, 1 k-point): 2.9 min and 9.6 min (spin-polarised) on 4 vCPUs (Intel Xeon).", "Its runs, timed or not, include those on the perfect crystal, and the semilocal search for the defect's structures."]}}